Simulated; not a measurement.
{"formula": "TiS2", "space_group": "P-3m1", "property": "relaxed structure and ground state", "method": {"name": "PBE+D3", "program": "dft", "in_general": "The crystal is relaxed with density functional theory in a plane-wave PAW code, using PBE+D3, with spin. That is PBE, a GGA functional, with the D3(BJ) correction for dispersion forces. DFT starts from a learned potential's guess (PET-MAD or PET-OMat) where that lies near the starting structure, and from the starting structure too where the guess goes far. A few collinear magnetic orders are tried wherever a moment survives, and the relaxation keeps the starting symmetry unless such an order lowers it. All this is at 0 K, for perfectly ordered crystals, without zero-point energy, spin–orbit coupling or a Hubbard U."}, "structure": {"cell": {"a": 3.361, "c": 5.526}, "sites": [["Ti", "1a", 0, 0, 0], ["S", "2d", "1/3", "2/3", 0.2583]], "relaxed_in": "PBE+D3", "starting_structure": "a measured one from the Crystallography Open Database", "before_relaxation": {"space_group": "P-3m1", "cell": {"a": 3.412, "c": 5.695}, "sites": [["Ti", "1a", 0, 0, 0], ["S", "2d", "1/3", "2/3", 0.25]]}}, "values": {"volume_Å3_per_atom": 18.02, "density_g_per_cm3": 3.44, "formation_energy_eV_per_atom": -1.343, "band_gap_eV": 0.0, "magnetic_order": "none"}, "measured": ["Measured at an unlisted temperature: a = 3.412 Å and c = 5.695 Å (Ehrlich, Zeitschrift für anorganische und allgemeine Chemie 260, 1, 1949; COD 1537865). The relaxed volume is 5.8% smaller. In the measured cell, the relaxed fractional coordinates put every atom within 0.05 Å of its measured place."], "notes_on_the_results": {"notes": ["Relaxed TiS₂: space group P-3m1, 3 atoms in the primitive cell, 18.02 Å³ per atom, 3.44 g/cm³", "Neighbours: Ti has 6 S at 2.41 Å [TiS₆ octahedron]. S has 3 Ti at 2.41 Å. The shortest Ti–Ti distance is 3.36 Å.", "The strongest bonds, judged by their lengths, form layers, and the shortest contact between those is S–S at 3.30 Å.", "Formation energy: −1.343 eV per atom, from ω-Ti (space group P6/mmm; PBE+D3 puts this form 15 meV per atom lower than hcp Ti) and orthorhombic S₈ (space group Fddd).", "Magnetism: no moments. No lower state came from starting with parallel spins.", "Band gap (PBE+D3): none, as the valence and conduction bands overlap, by at least 0.29 eV. The density of states at the Fermi level, averaged over about 0.1 eV, is 0.17 per eV per atom."]}, "run_times": {"this_calculation": ["PBE+D3 single point, 4 runs (3 atoms): from 2 s (756 k-points, light settings) to 4 s (756 k-points, spin-polarised, light settings) on 4 vCPUs (AMD EPYC), summing to 13 s.", "PBE+D3 relaxation, 3 runs (3 atoms): from 5 s (847 k-points, 6 steps) to 12 s (4,356 k-points, 6 steps) on 4 vCPUs (AMD EPYC), summing to 23 s.", "PBE+D3 single point with band energies, 4 runs (3 atoms, 972 k-points): from 3 s (bands at 15 k-points) to 12 s (bands at 1,603 k-points) on 4 vCPUs (AMD EPYC), summing to 23 s.", "s-dftd3, D3 dispersion energies at several volumes (3 atoms): 1 s on 4 vCPUs (Intel Xeon).", "Together these used 4.0 vCPU-minutes."]}}